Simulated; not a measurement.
{"formula": "La2CoSi", "space_group": "Amm2", "property": "magnetic ground state among collinear orders", "method": {"name": "r²SCAN", "program": "dft", "known_error": "On metals of V to Ni other than oxides and halides in our tests, it told rightly whether a magnet has a net moment or is an antiferromagnet in 82 of 96, made strong magnets' net moments 14% too large on average, and gave moments to 13 of 22 that have no magnetic order. Its competing phases and elements may have used any of our builds. Put on one zero, their energies agreed within 0.13 meV per atom in nine of ten, but about one magnetic run in fifty ended in another state."}, "notes": ["The moments are spins alone, and a site's is that within a sphere whose radius is about 0.4 of its atom's shortest bond.", "A label such as La1 counts that element's sites, in the structure's order.", "r²SCAN puts the magnetic metals Cr, Fe and Co too low in energy beside many of their compounds, so one that has been made can seem unstable, most of all where that element is among its competing phases.", "Plain r²SCAN's moments in the antiferromagnetic metals that we tested were about right where the measured ones are large, but 1 to 2 μB too high where those are about 2 μB or less. Plain r²SCAN also gives moments, small or large, to many metals that have no magnetic order."], "caution": "Some of these results are doubtful; see the notes after them.", "values": {"magnetic_order": "antiferromagnetic", "kind_of_order_is_decided_in_this_method": true, "net_moment_μB_per_formula_unit": 0.0, "site_moments_μB": {"La1": [0.04, -0.04], "Co": [1.28, -1.28]}, "list_of_orders": [{"order": "the ground state's order (spins opposed in none of the Co–Co pairs at 4.21 Å, all at 4.47 Å and half at 5.69 Å)", "energy_meV_per_magnetic_atom": -13.6}, {"order": "spins opposed in none of the Co–Co pairs at 4.21 Å, none at 4.47 Å and all at 5.69 Å", "energy_meV_per_magnetic_atom": -10.3}, {"order": "spins opposed in none of the Co–Co pairs at 4.21 Å, half at 4.47 Å and 3/4 at 5.69 Å", "energy_meV_per_magnetic_atom": -8.5}, {"order": "parallel spins", "energy_meV_per_magnetic_atom": 0}, {"order": "spins opposed in all of the Co–Co pairs at 4.21 Å, all at 4.47 Å and half at 5.69 Å", "energy_meV_per_magnetic_atom": 41}]}, "structure": {"cell": {"a": 4.204, "b": 4.417, "c": 10.68}, "sites": [["La", "2a", 0, 0, 0], ["La", "2b", 0.5, 0, 0.2845], ["Co", "2a", 0, 0, 0.686], ["Si", "2b", 0.5, 0, 0.5877]], "relaxed_in": "r²SCAN", "starting_structure": "a guess, made by putting other elements into a known structure and scaling its cell"}, "ground_state": {"method": "r²SCAN", "program": "dft", "energy_above_hull_meV_per_atom": 107}, "notes_on_the_results": {"notes": ["By their coarse meshes of k-points, the list's energies can be several meV off.", "Another structure of this formula, one from Alexandria in space group R3m, lies 50 meV per atom below the crystal.", "Spins are parallel out to 4.20 Å, and opposed in all of the Co–Co pairs at 4.42 Å and in half at 5.78 Å. The spins form alternating (011) layers, 4.1 Å apart.", "This is the lowest state found from eight collinear starts. The list's distances and energies, per Co, are from rougher runs with fewer k-points, on the structure to which parallel spins first relaxed. With the two compared states relaxed and with the full k-points, this state lies 21 meV per Co below parallel spins. The list leaves out further states, from +46 up.", "In its magnetic order, a distortion shifts atoms by up to 0.09 Å, which is averaged out in the structure that is given."]}}